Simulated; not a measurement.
{"formula": "RbHg2I", "space_group": "Cmcm", "property": "Bader charges", "method": {"name": "r²SCAN+rVV10, with Bader's analysis of the density", "program": "our DFT code", "known_error": "In our tests on over 100 crystals, our DFT code's and VASP's mean charges of an element differed by 0.01 e in the median, and by about 0.3 e at most, in perchlorates, where our DFT code's match a calculation with all the electrons."}, "notes": ["A Bader charge is not an oxidation state: in a salt it's usually smaller, and in an alloy it also counts how the atoms share the space.", "Our own script averages the atoms' charges, and gives any maximum of the density on a bond between two like atoms of a non-metal or metalloid to those atoms.", "The values leave out spin–orbit coupling.", "The remaining notes are on the crystal's structure and ground state.", "The gap in r²SCAN+rVV10 is typically 20 to 30% too narrow, by our tests.", "With spin–orbit coupling a gap in r²SCAN+rVV10 is usually too narrow, so it needn't be nearer the real one than the gap without."], "caution": "The crystal's structure or ground state is in some doubt; see the notes after the results.", "structure": {"cell": {"a": 5.048, "b": 23.417, "c": 5.051}, "sites": [["Rb", "4c", 0, 0.1706, 0.25], ["Hg", "4c", 0, 0.5447, 0.25], ["Hg", "4c", 0, 0.9544, 0.25], ["I", "4c", 0, 0.3258, 0.25]], "relaxed_in": "r²SCAN+rVV10", "starting_structure": "a calculated one from the Alexandria database"}, "values": {"mean_charges_e": {"Rb": 0.81, "Hg": -0.03, "I": -0.75}, "mean_basin_volumes_Å3": {"Rb": 28.5, "Hg": 32.7, "I": 55.2}}, "ground_state": {"method": "r²SCAN+rVV10", "program": "our DFT code", "energy_above_hull_meV_per_atom": 90, "magnetic_order": "none"}, "notes_on_the_results": {"notes": ["The remaining notes are on the crystal's structure and ground state.", "The crystal's relaxation began in space group P2_1/m with 8 atoms in the primitive cell, and ended within 0.03 Å of the higher symmetry of space group Cmcm.", "The crystal's strongest bonds, judged by their lengths, formed layers before its relaxation, and now form a three-dimensional network."]}, "run_times": {"this_property": ["Our DFT code, r²SCAN+rVV10 single point with Bader charges (8 atoms, 140 k-points): 34 s on 4 vCPUs (Intel Xeon)."]}}